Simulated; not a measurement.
{"formula": "SrAg4In6", "space_group": "P-6m2", "property": "electric field gradients and quadrupole couplings", "method": {"name": "r²SCAN", "program": "dft", "known_error": "In our tests on 74 crystals, 83 quadrupole couplings of various elements lay typically 10% from the measured ones, and within 25% four times in five, though small ones can be far off."}, "notes": ["The gradients are for atoms at rest. Vzz is the tensor's principal value of largest size. A coupling is the size of eQVzz/h, for the isotope's tabulated quadrupole moment Q (Stone, IAEA, INDC(NDS)-0833, 2021). A site's number counts its element's sites in the structure's order.", "Spin–orbit coupling is left out, which can move the gradients at and beside In. In our tests it moved some heavy elements' by next to nothing, and Bi's in Bi₂Se₃ by over half."], "caution": "Some of these results are doubtful; see the notes after them.", "structure": {"cell": {"a": 8.068, "c": 4.578}, "sites": [["Sr", "1a", 0, 0, 0], ["Ag", "1c", "1/3", "2/3", 0], ["Ag", "3k", 0.7919, 0.2081, 0.5], ["In", "3j", 0.5354, 0.4646, 0], ["In", "3k", 0.1985, 0.8015, 0.5]], "relaxed_in": "r²SCAN", "starting_structure": "a calculated one from the Alexandria database"}, "values": {"sites": {"Sr": {"Vzz_1e21_V_per_m2": -1.65, "asymmetry": 0.0, "isotope": "87Sr", "quadrupole_coupling_size_MHz": 12.2, "highest_NQR_line_MHz": 2.03}, "Ag1": {"Vzz_1e21_V_per_m2": null}, "Ag2": {"Vzz_1e21_V_per_m2": null}, "In1": {"Vzz_1e21_V_per_m2": 2.59, "asymmetry": 0.98, "isotope": "115In", "quadrupole_coupling_size_MHz": 48.4, "highest_NQR_line_MHz": 7.41}, "In2": {"Vzz_1e21_V_per_m2": -3.15, "asymmetry": 0.95, "Vzz_axis": "at right angles to c", "isotope": "115In", "quadrupole_coupling_size_MHz": 58.9, "highest_NQR_line_MHz": 9.04}}}, "ground_state": {"method": "r²SCAN", "program": "dft", "energy_above_hull_meV_per_atom": 25, "magnetic_order": "none"}, "notes_on_the_results": {"notes": ["In 10²¹ V/m², Vzz comes out as −1.31 (asymmetry 0.00) at Ag1 and +0.58 (asymmetry 0.69) at Ag2. That isn't given as a value, since it changes much with the k-points.", "At In1, a coarser mesh of k-points changes the gradient by 7%.", "At In2, a coarser mesh of k-points changes the gradient by 8%.", "By Löwdin's projections, In1's p orbital along the axis of Vzz holds 0.73 electrons, and the two across it 0.75 each on average; In2's p orbital along the axis of Vzz holds 0.75 electrons, and the two across it 0.68 each on average. These counts move charge from anions to cations, so they compare only between sites with like neighbours, and to about 0.03 electron. In our tests an imbalance of under 0.2 electron followed the gradient poorly.", "At Sr, a coarser mesh of k-points may change the gradient by up to a quarter, or by 0.04 × 10²¹ V/m² where it is small.", "Where the asymmetry is near 1, Vzz's sign and axis say little."]}, "run_times": {"this_property": ["r²SCAN single point with electric field gradients (11 atoms, 896 k-points): 11 s on 16 vCPUs (AMD EPYC).", "r²SCAN single point with electric field gradients (11 atoms, 396 k-points): 34 s on 4 vCPUs (AMD EPYC).", "r²SCAN single point (11 atoms, 396 k-points): 48 s on 4 vCPUs (AMD EPYC).", "Together these used 8.4 vCPU-minutes."]}}